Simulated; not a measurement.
{"guest": "F", "face": "Ru(0001)", "about": "F on the face and between the atoms under it. That bears on whether it gathers at the face of a growing film of Ru, or is buried in it. The face was cut from the crystal with a = 2.71, c = 4.28 Å.", "coverage": "6 F atoms in the cell, or 10.5 on each nm². One goes under the face while the others stay on their sites.", "method": "Plane-wave PAW DFT in VASP 6.6.1, with its usual datasets at 450 eV. rev-vdW-DF2 made the structures, from the proposals of the learned potential PET-MAD. RPBE, BEEF-vdW and r²SCAN+rVV10 are single points on those, with all lengths scaled to each one's own lattice. The face is an ideal one, in a small cell with no other defect, and energies are electronic unless they say otherwise. The slab is Ru54, 10.6 Å thick with its lowest 18 atoms held, in a cell of 0.57 nm² by 24.2 Å. Its k-mesh is 3×3 for structures and 4×4 shifted for energies, which are extrapolated from a Gaussian smearing of 0.2 eV, and have a dipole correction. The slab's runs have no spin, and each state was tested for a magnet from one start in rev-vdW-DF2. Against rev-vdW-DF2's, lengths are +0.9% in RPBE, +0.8% in BEEF-vdW, -0.3% in r²SCAN+rVV10. A depth is measured from the surface that a ball of radius 4 Å traces as it rolls over the film's nuclei. An atom is on the face where that is negative, shallow down to 2.15 Å, and deep from there to 4.3 Å.", "search": "PET-MAD relaxed 64 layers on the lone atom's sites, and DFT 3 of them. The layer is the lowest whose atoms all stay apart and on the face. The atom that goes under is PET-MAD's most weakly bound, among those whose removal moves no other by over 0.9 Å, if there are any. PET-MAD relaxed 480 starts of that atom, on the face and under it, and found 60 minima that leave the other atoms on their sites. DFT relaxed the lowest few of each zone, and also started in up to three shallow holes where PET-MAD has no minimum. A zone's state is the lowest that ended there. Any structure in which whole planes of the film had slid was set aside, even if lower, since these values are for the unfaulted film. PET-MAD then tried 96 bands between near minima, and 48 pushes of the atom. A top is the highest saddle that DFT converged on the lowest route that was found between two states, and was followed down on both sides. A route may begin at any site on the face whose depth is less than −0.8 Å, since moves along the face are taken to be easier. A lower state or route may exist, and a hop this near the face needn't have the bulk's barrier.", "known_errors": ["Our check against measurements, mostly quoted ones, had only lone atoms in pure metals, with no halogen and only two on a lattice site. It added the interstitials' zero-point energies. For the deepest H's energy against the enthalpy of solution in the bulk, in 14 cases (H), rev-vdW-DF2 was off by a mean 0.11 eV (24% of their mean size), and by 21% in the changes between them, which met our mark. The first figure is 42% in RPBE, 52% in BEEF-vdW and 23% in r²SCAN+rVV10. For the face's state against the deepest, beside the enthalpy of segregation, in 15 cases (C, S, Si and H), rev-vdW-DF2 was off by a mean 0.29 eV (23% of their mean size), and by 56% in the changes between them, which missed our mark. The first figure is 25% in RPBE, 25% in BEEF-vdW and 30% in r²SCAN+rVV10. Those on a lattice site were off by 0.70 eV (50%) and 0.75 eV (79%), against measurements that we had marked beforehand as weak.", "For the barriers against measured ones, most of which are of diffusion in the bulk and were set beside the inner hop's, in 15 cases (C, H, N and O), rev-vdW-DF2 was off by a mean 0.24 eV (18% of their mean size), and by 34% in the changes between them, which missed our mark. The first figure is 17% in RPBE, 19% in BEEF-vdW and 19% in r²SCAN+rVV10.", "In random samples, the differences between a case's states and tops moved by a mean 0.01 eV (1% of their mean size) and at most 0.10 eV, in 174 cases, with two more k-points each way in rev-vdW-DF2. Lone atoms' formation energies then moved by a mean 0.01 eV (1% of their mean size) and at most 0.14 eV, in 171 cases. The Bader charges' grid wasn't tested.", "Our DFT code, a second code with its own datasets, differed on the energies between states and tops by a mean 0.02 eV (1% of their mean size) and at most 0.14 eV, in 122 cases, and in r²SCAN+rVV10 by a mean 0.02 eV (1% of their mean size) and at most 0.15 eV, in 122 cases. It didn't repeat the formation energies.", "On lattice sites, a larger slab moved those differences in rev-vdW-DF2 by a mean 0.11 eV (13% of their mean size) and at most 0.53 eV, in 18 cases, and the formation energies by a mean 0.09 eV (5% of their mean size) and at most 0.59 eV, in 20 cases.", "Between the atoms, a larger slab moved those differences in rev-vdW-DF2 by a mean 0.08 eV (4% of their mean size) and at most 0.37 eV, in 9 cases, and the formation energies by a mean 0.05 eV (4% of their mean size) and at most 0.20 eV, in 9 cases.", "With three times the starts, on the same potential, 1 of 119 states and 1 of 15 tops were new or over 0.05 eV lower."], "states": {"on the face": {"mean_formation_energy_eV": {"from": "HF less ½ H2, in the gas", "rev-vdW-DF2": -0.29, "RPBE": 0.04, "BEEF-vdW": -0.21, "r²SCAN+rVV10": -0.42, "range": "0.46 eV, 192% of their mean size", "signs": "differ"}, "in_rev-vdW-DF2": {"depth_Å": -1.82, "height_over_the_clean_face's_outermost_atoms_Å": 1.53, "nearest_neighbours_Å": {"Ru": [2.2, 2.21, 2.23]}, "nearest_other_guest_Å": 2.88, "bader_charge_e": -0.59, "largest_move_of_a_film_atom_Å": 0.08, "strain_energy_of_the_film_without_its_guests_on_the_structures_mesh_eV": 0.18, "wavenumbers_cm-1": "141 170 345", "it_and_its_neighbours_Å": "F 0.00 0.00 1.53; Ru 1.41 -0.83 0.05; Ru 0.03 1.60 0.01; Ru -1.41 -0.82 0.01; F 2.14 -1.91 1.71; F -2.66 1.57 1.89; F 0.01 3.02 1.62; F 3.02 2.93 1.66; F -2.77 -1.31 1.64"}}, "shallow": "No minimum was found that leaves the other atoms on their sites. DFT's starts there ended 4 with a further guest on another site.", "deep": {"energy_over_that_on_the_face_eV": {"rev-vdW-DF2": 5.84, "RPBE": 5.8, "BEEF-vdW": 5.66, "r²SCAN+rVV10": 5.79, "range": "0.18 eV, 3% of their mean size", "signs": "agree"}, "in_rev-vdW-DF2": {"depth_Å": 3.35, "height_over_the_clean_face's_outermost_atoms_Å": -3.42, "nearest_neighbours_Å": {"Ru": [1.96, 2.0, 2.0, 2.0]}, "nearest_other_guest_Å": 5.53, "bader_charge_e": -0.67, "largest_move_of_a_film_atom_Å": 0.6, "strain_energy_of_the_film_without_its_guests_on_the_structures_mesh_eV": 3.24, "wavenumbers_cm-1": "447 450 581", "it_and_its_neighbours_Å": "F 0.00 0.00 -3.42; Ru 0.00 0.00 -1.46; Ru 0.00 1.79 -4.29; Ru -1.55 -0.90 -4.29; Ru 1.56 -0.90 -4.29; F -1.58 0.90 1.81; F 1.30 3.94 2.01; F -0.17 -1.87 1.81; F 2.93 -1.69 1.76; F 1.53 1.07 1.81"}}}, "barriers": {"from the face to the deep state": "Unknown, which doesn't show that it's high. The search with the potential found no route."}, "run_times": ["rev-vdW-DF2 single points on a crystal at several volumes in VASP (2 atoms): 370 s on 16 vCPUs (AMD EPYC).", "RPBE single points on a crystal at several volumes in VASP (2 atoms): 45 s on 16 vCPUs (AMD EPYC).", "BEEF-vdW single points on a crystal at several volumes in VASP (2 atoms): 384 s on 16 vCPUs (AMD EPYC).", "r²SCAN+rVV10 single points on a crystal at several volumes in VASP (2 atoms): 132 s on 16 vCPUs (AMD EPYC).", "a search with the learned potential PET-MAD, 7 runs (54 to 60 atoms): 32 to 4,009 s each on 16 vCPUs (AMD EPYC, Intel Xeon).", "rev-vdW-DF2 relaxation of a slab in VASP, with the learned potential PET-MAD choosing the steps, 18 runs (54 to 60 atoms): 906 to 8,382 s each on 16 vCPUs (AMD EPYC, Intel Xeon).", "rev-vdW-DF2 single point on a slab in VASP, with Bader's charges by critic2, 7 runs (54 to 60 atoms): 633 to 1,076 s each on 16 vCPUs (AMD EPYC).", "RPBE, BEEF-vdW and r²SCAN+rVV10 single points on a slab in VASP, 3 runs (54 to 60 atoms): 3,623 to 4,094 s each on 16 vCPUs (AMD EPYC, Intel Xeon).", "rev-vdW-DF2 test for spin in VASP (54 atoms): 2,623 s on 16 vCPUs (AMD EPYC).", "rev-vdW-DF2 test for spin, force constants of a guest, and single point without it in VASP, 2 runs (60 atoms): 4,882 to 5,038 s each on 16 vCPUs (AMD EPYC).", "rev-vdW-DF2 relaxation of a molecule, and its single points in four functionals, in VASP, 2 runs (2 atoms): 132 to 278 s each on 16 vCPUs (AMD EPYC, Intel Xeon)."]}